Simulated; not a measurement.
{"formula": "Pd2SnBi", "space_group": "Pbcm", "property": "Mössbauer parameters", "of": {"nucleus": "119Sn"}, "method": {"name": "r²SCAN", "program": "dft", "known_error": "In our tests its isomer shifts missed 27 measured ones by 0.12 mm/s on average, and its splittings were typically a quarter off, and too large for tin(II)."}, "notes": ["The parameters are for atoms at rest. Velocities are for the γ ray of 23.87 keV. The splitting has the sign of eQVzz, for the excited level's tabulated quadrupole moment Q of −132 mb (Stone, IAEA, INDC(NDS)-0833, 2021).", "The isomer shift is against CaSnO₃ or SnO₂, from the density at the nucleus by a straight line that is fitted to the measured shifts of 27 sites. How well it ranks similar crystals hasn't been tested.", "Spin–orbit coupling is left out, which can move the gradients at and beside Sn and Bi. In our tests it moved some heavy elements' by next to nothing, and Bi's in Bi₂Se₃ by over half."], "structure": {"cell": {"a": 8.344, "b": 7.215, "c": 5.674}, "sites": [["Pd", "4c", 0.1105, 0.25, 0], ["Pd", "4c", 0.6392, 0.25, 0], ["Sn", "4d", 0.1243, 0.5786, 0.25], ["Bi", "4d", 0.3733, 0.0869, 0.25]], "relaxed_in": "r²SCAN", "starting_structure": "a calculated one from the Alexandria database"}, "values": {"sites": {"Sn": {"isomer_shift_mm_per_s": 1.97, "quadrupole_splitting_mm_per_s": -0.44, "Vzz_1e21_V_per_m2": 5.1, "asymmetry": 0.55, "Vzz_axis": "along c"}}}, "ground_state": {"method": "r²SCAN", "program": "dft", "energy_above_hull_meV_per_atom": 18, "magnetic_order": "none"}, "notes_on_the_results": {"notes": ["By Löwdin's projections, Sn's valence shell holds 1.50 s and 2.53 p electrons, of which the p orbital along the axis of Vzz holds 0.81 electrons, and the two across it 0.86 each on average. These counts move charge from anions to cations, so they compare only between sites with like neighbours, and to about 0.03 electron. In our tests an imbalance of under 0.2 electron followed the gradient poorly. In a few test crystals an s electron was worth about +3.6 mm/s of shift, and a p electron −0.4."]}, "run_times": {"this_property": ["r²SCAN single point with electric field gradients, 2 runs (16 atoms): 26 s (280 k-points) and 29 s (588 k-points) on 16 vCPUs (Intel Xeon).", "r²SCAN single point (16 atoms, 280 k-points): 44 s on 16 vCPUs (Intel Xeon).", "Together these used 26 vCPU-minutes."]}}